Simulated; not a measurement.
{"formula": "Cu2ZnSiS4", "space_group": "I-42m", "property": "point defect", "of": {"defect": "Al on Si's site"}, "method": {"name": "r²SCAN supercell at one k-point, searched from several starting structures in PBEsol, corrected for its size, and set against HSE06's band edges", "program": "VASP 6.6.1, with our DFT code for the band edges and the permittivity, and pydefect 0.10.1 for the correction", "known_error": "Twenty-four acceptors' levels were 0.26 eV from measured ones on average, and mostly too deep; formation energies were 0.5 eV off for Schottky and Frenkel pairs, nearly all in halides, and a like calculation of neutral oxygen vacancies was 0.8 eV off."}, "notes": ["Charges from +1 to −1 were calculated, in a supercell of 48 atoms whose images lie 9.8 Å apart. There, at one mean-value k-point, away from Γ, VASP relaxed nine defect structures with PBEsol, and then, with r²SCAN, the best at each charge that the defect held. A relaxation stops, often at its first step in the second functional, once it is predicted to gain under 4 meV more in the first or 8 meV in the second, and that gain is counted. One that runs out of steps may have up to 50 meV left. The size correction (after Kumagai and Oba) uses a static permittivity of 8.4 to 9.4 by axis.", "The remaining notes are on the crystal's structure and ground state.", "r²SCAN puts Cu's and Ag's filled d levels too high, so such a compound's gap is typically 0.6 to 1.1 eV too narrow, and can close."], "caution": "Some of these results are doubtful; see the notes after them.", "values": {"host_band_gap_eV": 2.54, "stable_charges": [0, -1], "transition_levels": [{"charges": "0/-1", "above_valence_band_eV": 0.15, "below_conduction_band_eV": 2.39, "kind": "shallow acceptor"}], "formation_energy_with_fermi_level_at_valence_band_top_eV": {"0": 1.04, "-1": 1.19}, "formation_energy_with_fermi_level_in_mid_gap_eV": -0.08, "growth_for_these_energies": {"favours_the_defect": "most", "chemical_potentials_from_elements_at_0_K_eV": {"Al": -2.49, "Si": -1.19}, "in_equilibrium_with": ["solid ZnS from the Materials Project", "solid CuAlS₂ from the Materials Project", "solid Cu₃SiS₄ from Alexandria"]}}, "structure": {"cell": {"a": 5.225, "c": 10.486}, "sites": [["Cu", "4d", 0, 0.5, 0.25], ["Zn", "2a", 0, 0, 0], ["Si", "2b", 0, 0, 0.5], ["S", "8i", 0.2333, 0.2333, 0.3772]], "relaxed_in": "r²SCAN", "starting_structure": "a calculated one from the Alexandria database"}, "ground_state": {"method": "r²SCAN", "program": "our DFT code", "energy_above_hull_meV_per_atom": 0, "magnetic_order": "none"}, "notes_on_the_results": {"notes": ["Aligned by the mean electrostatic potential, HSE06's valence-band top lies 0.73 eV below r²SCAN's, and its conduction-band bottom 0.15 eV above r²SCAN's, whose gap is 1.67 eV with the supercell's settings. Unless it is said below, a deep level stays put while those edges move, so its depth changes by that edge's shift.", "The level (0/−1) is shallow: no deeper state of its hole was found by a search that began in PBEsol, and a hydrogen-like model with a calculated band mass of 0.88 free-electron masses binds it by roughly 0.15 eV.", "At a charge of −1, it has 4 S at 2.24 Å, where Si had 4 S at 2.15 Å.", "With the Fermi level at the valence-band top, the formation energy is 1.61 eV at a charge of +1. By these runs that charge is never stable, and in a larger cell the defect may not keep it.", "With the Fermi level less than 1.35 eV below the conduction-band bottom its energy is below zero, so it would form until it had pushed the Fermi level back.", "Only the nearest neighbours are listed, so longer bonds may be left out. HSE06 often makes so wide a gap too narrow, by a few tenths of an eV or, in the widest, by over 2 eV, so levels may lie further from one edge or both than is given, and one just inside the true gap may be missed. The edges' error also passes into the formation energies of charged states, and of those with a shallow or localised carrier.", "Another form of this crystal is 4 meV per atom lower, so this one may be unstable to a distortion that this supercell can't hold."]}, "run_times": {"this_property": ["Our DFT code, r²SCAN single point (8 atoms, 75 k-points): 6 s on 4 vCPUs (AMD EPYC).", "Our DFT code, HSE06 single point with band energies (8 atoms, 75 k-points, bands at 3 k-points): 46 s on 16 vCPUs (AMD EPYC).", "Our DFT code, r²SCAN single point with band energies (8 atoms, 147 k-points, bands at 4 k-points): 6 s on 4 vCPUs (AMD EPYC).", "Our DFT code, r²SCAN DFPT Γ-point phonons, permittivity and Born charges with their ground state (8 atoms, 5×5×5 k-mesh, further k-points of its own for the field's response): 24 s on 16 vCPUs (AMD EPYC).", "pydefect, finite-size charge corrections, 12 runs: 2 to 3 s each on 4 vCPUs, summing to 25 s.", "Its runs, timed or not, include those on the perfect crystal, and any on an element, but not those behind its hull of competing phases."]}}